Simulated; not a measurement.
{"formula": "Ta2CuGa3", "space_group": "P6_3/mmc", "property": "relaxed structure and formation energy", "method": {"name": "r²SCAN", "program": "dft", "known_error": "On alloys and other crystals with few anions or none in our tests, it missed measured formation enthalpies by 0.05 eV per atom and volumes by 1.5% on average. Its competing phases and elements may have used any of our builds. Put on one zero, their energies agreed within 0.13 meV per atom in nine of ten, but about one magnetic run in fifty ended in another state."}, "notes": ["A learned potential took the relaxation's first steps, and DFT finished it. No distortion of lower symmetry was looked for, except any that an order of spins or orbitals brings, so the crystal may be unstable against one.", "The values with spin–orbit coupling rest on a further run, with no atom moved. All the others leave it out.", "The hull is built from a list of measured and predicted phases of these elements, in the same method. Most of those were relaxed by a learned potential and then loosely by DFT, which in a few left the potential's cell as it was.", "In our tests the cohesive energies of 22 transition metals missed by 0.4 eV per atom on average, and a compound carries its elements' errors in proportion.", "The states at the Fermi level are averaged over about 0.1 eV.", "The formation energy is relative to bcc Ta, fcc Cu and α-Ga.", "Our list of phases has no other structure of this formula, so none was compared."], "values": {"formation_energy_eV_per_atom": -0.283, "energy_above_hull_meV_per_atom": 0, "cohesive_energy_eV_per_atom": 5.0, "band_gap_eV": 0.0, "states_at_fermi_level_per_eV_per_atom": 0.17, "unenhanced_sommerfeld_coefficient_mJ_per_K2_per_mol_of_atoms": 0.4, "density_g_per_cm3": 12.01, "volume_Å3_per_atom": 14.63, "magnetic_order": "none", "formation_energy_with_spin_orbit_eV_per_atom": -0.286, "band_gap_with_spin_orbit_eV": 0.0, "states_at_fermi_level_with_spin_orbit_per_eV_per_atom": 0.14, "dimensions_of_bonding": 3, "is_polar": false, "nearest_neighbours_Å": {"Cu–Ga": 2.48, "Ga–Ga": 2.48, "Ta–Ga": 2.89}, "neighbours": {"Ta": "9 Ga (3 at 2.89 and 6 at 2.92 Å), 4 Ta (1 at 2.91 and 3 at 3.10 Å) and 3 Cu at 2.97 Å", "Cu": "6 Ga at 2.48 Å and 6 Ta at 2.97 Å [icosahedron]", "Ga": "4 Ga (2 at 2.48 and 2 at 2.58 Å), 2 Cu at 2.48 Å and 6 Ta (2 at 2.89 and 4 at 2.92 Å) [icosahedron]"}, "shortest_distances_of_other_pairs_Å": {"Cu–Cu": 3.97}, "lowest_mixture_of_other_formulas": [{"formula": "Ta3Ga2", "space_group": "P4/mbm", "share_of_atoms": 0.417, "formation_energy_eV_per_atom": -0.364, "structure_is_from": "the Materials Project"}, {"formula": "Ta5Ga13", "space_group": "Cmmm", "share_of_atoms": 0.3, "formation_energy_eV_per_atom": -0.232, "structure_is_by_analogy": true}, {"formula": "Cu10Ga7", "space_group": "C2/m", "share_of_atoms": 0.283, "formation_energy_eV_per_atom": -0.121, "structure_is_by_analogy": true}], "energy_above_that_mixture_meV_per_atom": -28}, "structure": {"cell": {"a": 5.053, "c": 7.937}, "sites": [["Ta", "4f", "1/3", "2/3", 0.0669], ["Cu", "2a", 0, 0, 0], ["Ga", "6h", 0.8299, 0.6598, 0.25]], "relaxed_in": "r²SCAN", "before_relaxation": {"source": "a calculated one from the Alexandria database", "space_group": "P6_3/mmc", "cell": {"a": 5.102, "c": 8.014}, "sites": [["Ta", "4f", "1/3", "2/3", 0.0672], ["Cu", "2a", 0, 0, 0], ["Ga", "6h", 0.8296, 0.6592, 0.25]]}}, "notes_on_the_results": {"notes": ["The relaxed crystal is itself among the listed phases, one from Alexandria.", "No lower state came from starting with parallel spins.", "It has no gap, as the valence and conduction bands overlap, by at least 0.45 eV.", "With spin–orbit coupling it has no gap, as the valence and conduction bands overlap by at least 0.30 eV. Without it there is none, as they overlap by at least 0.45 eV. The two overlaps come from different k-points, so a change in them needn't all be the coupling's."]}, "run_times": {"relaxation_and_ground_state": ["The learned potential PET-MAD, first guess at the structure, which DFT may not use (12 atoms): 10 s on 4 vCPUs (AMD EPYC).", "r²SCAN single point, 5 runs (12 atoms): from 7 s (75 k-points, spin-polarised) to 20 s (700 k-points) on 4 vCPUs, summing to 60 s.", "r²SCAN relaxation (12 atoms, 320 k-points, 5 steps): 34 s on 4 vCPUs (Intel Xeon Platinum 8259CL).", "r²SCAN single point with band energies, 4 runs (12 atoms, 320 k-points): from 16 s (bands at 56 k-points) to 25 s (bands at 329 k-points) on 4 vCPUs, summing to 83 s.", "r²SCAN single point with density of states (12 atoms, 144 k-points, 1,152-point k-mesh for the density of states): 31 s on 4 vCPUs (Intel Xeon Platinum 8259CL).", "r²SCAN+SOC single point with density of states (12 atoms, 144 k-points, 1,152-point k-mesh for the density of states): 3.7 min on 4 vCPUs (AMD EPYC 7R43).", "r²SCAN+SOC single point with band energies (12 atoms, 144 k-points, bands at 11 k-points): 34 s on 4 vCPUs (AMD EPYC 9R14).", "Together these used 32 vCPU-minutes."]}}